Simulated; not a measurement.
{"material": "amorphous SiO₂/largely crystalline HfO₂ with an oxide layer of 50% Bi and 50% Sn, at 3.6×10¹⁴ cations/cm²", "family": "thinner and thicker dipole layers between amorphous silica and largely crystalline hafnia", "design": {"dopant": "Bi", "codopant": "Sn", "share": 50, "cations": 4}, "added_cations_1e14_per_cm2": {"Bi": 1.81, "Sn": 1.81}, "method": "Learned potentials made this structure. NEP89 quenched the two films, and PET-MAD relaxed them, and then, with every mass set to 25 u, melted the middle of the stack at 5000 K, held it at 3200 K for 4.5 ps, cooled it to 1400 K in 9 ps and then to 100 K, and relaxed it. r²SCAN at 500 eV (PAW, Γ point, dipole correction) then relaxed it for up to 12 steps, towards 0.12 eV/Å. Atoms tagged 0 stayed where the potentials put them, and those tagged 2 moved as one body. The undoped stacks' and crystalline oxides' values were calculated beforehand in the DFT code, with the same PAW files. A threshold shift is the vacuum step of a blank, which is the same stack with a layer of HfO₂, less this stack's. The blank's layer has as many cations as this one. What HSE06 adds to the blank is taken from a blank with eight. No cell was tested for whether bonds still join the silica to the hafnia.", "check_against_measurements": "At this dose the method failed its check. With La, Al and Y, mean shifts from the blank were 0.165 V off, where predicting no shift gives 0.166, though the three came out in the measured order. From the stack with no layer, which wasn't the check's zero, they were 0.05 V off. The measured values were interpolated or scaled from other doses, and the other elements and quantities are unchecked at this one. No measured shift was compared for Bi. No measured shift was compared for Sn.", "limits": "There is no silicon channel, gate metal or fixed charge, and the layer was put at the interface by hand. The potentials have no explicit long-range electrostatics. PET-MAD's energies favour large dipoles more than r²SCAN's do, so it probably exaggerates differences between layers. The slab's free faces can set its gap. The melt's height is fixed by an assumed volume for each oxide, which the added thickness mostly repeats.", "note": "This is one small glass. Its step scatters from glass to glass by 0.6 to 1.2 V, depending on the layer, so only the mean of many is a prediction. A state's shares are as the DFT code divides it among the atoms, and another division would give other shares.", "zero_of_the_shifts": "The blank only adds HfO₂ to HfO₂, which should shift nothing, yet its vacuum step lies 0.21 ± 0.05 V from that of the stack with no layer, for an unknown cause. So the zero of these shifts is unsure by about that much, and those from the blank were mostly more negative than the measured ones. This layer's mean shift is negative from the blank and positive from the stack with no layer, so the calculation doesn't show which way it moves a threshold.", "threshold_shift_of_all_cells_V": {"mean": -0.192, "standard_error": 0.061, "cells": 123, "mean_from_the_stack_with_no_layer": 0.01}, "r2SCAN": {"vacuum_step_hafnia_less_silica_eV": -0.754, "slab_gap_eV": 1.756, "highest_filled_state_shares": {"O": 0.95, "Si": 0.0, "Hf": 0.03, "Bi": 0.02, "Sn": 0.0}, "lowest_empty_state_shares": {"O": 0.55, "Si": 0.04, "Hf": 0.01, "Bi": 0.01, "Sn": 0.4}, "threshold_shift_V": -1.139, "largest_force_left_eV_per_angstrom": 1.159, "dopants": {"Bi": {"effective_coordination_number": 2.86, "oxygen_bond_angstrom": 2.118, "share_of_its_oxygens_on_Si": 0.0, "share_of_its_oxygens_on_Hf": 1.0}, "Sn": {"effective_coordination_number": 4.75, "oxygen_bond_angstrom": 2.044, "share_of_its_oxygens_on_Si": 0.36, "share_of_its_oxygens_on_Hf": 0.64}}, "Si_O_Si_bridges": 46, "oxygens_on_one_Si": 5, "O_O_bonds": 0}, "structure_from_the_learned_potentials": {"cell_angstrom": [10.5, 10.5, 28.0], "elements": "O O O Si O Si O Si O O O Si Si O Si O Si O O Si O O O Si Si O O O Si Si O Si O Si O Si O Si O Si O O Si O Si O O O O Si O O O O O O O O O O Si O Si O Si O O O O O Si O O O O O Hf O Hf Hf Hf Hf O O O O Hf O O Hf O O Hf O O Hf O O Hf O O O Hf O O O O Hf O Hf Hf O O O Hf O Hf O Hf O Hf O O Hf O O O O O O O O O O Hf Hf O Hf O Hf O O Hf O O O O Bi O Bi O Sn Sn O O", "tags": "00010110010111000001011011011100011010101001101101001010110000110101000111112111221121212222221222112111212122122211121211122221211211212212211211111111111", "positions_angstrom": [[5.747, 2.725, 7.64], [1.735, 3.892, 5.672], [0.318, 4.396, 7.818], [6.228, 3.128, 9.096], [6.294, 5.914, 7.501], [5.11, 4.254, 11.506], [1.733, 3.903, 10.039], [0.259, 4.372, 6.191], [9.318, 0.576, 5.41], [8.406, 6.352, 12.017], [5.131, 6.697, 5.405], [0.143, 8.646, 11.746], [0.707, 4.933, 9.3], [10.297, 1.561, 12.856], [8.843, 1.992, 6.07], [10.344, 5.91, 5.788], [7.461, 5.685, 8.603], [9.013, 8.357, 6.05], [1.593, 8.544, 7.774], [5.407, 9.177, 11.725], [6.5, 4.325, 5.45], [5.31, 8.979, 10.102], [1.451, 9.228, 12.456], [5.953, 2.95, 6.052], [1.505, 7.909, 9.244], [6.544, 8.088, 12.073], [3.918, 0.04, 8.637], [9.976, 5.238, 10.316], [9.913, 5.623, 11.952], [4.131, 8.939, 9.019], [9.634, 3.344, 5.58], [9.035, 6.769, 6.252], [1.346, 0.962, 8.443], [2.16, 3.97, 11.619], [5.708, 2.875, 12.147], [6.416, 5.857, 5.871], [0.286, 8.459, 10.114], [2.049, 9.017, 6.292], [6.468, 1.76, 9.895], [10.226, 0.905, 8.473], [7.025, 6.597, 9.842], [4.352, 7.884, 7.744], [3.193, 3.701, 6.4], [1.505, 6.319, 9.069], [6.986, 6.669, 11.453], [0.735, 9.336, 5.434], [2.904, 8.365, 9.91], [5.977, 5.514, 12.007], [9.304, 1.963, 7.639], [6.488, 1.588, 11.513], [8.743, 6.346, 7.825], [9.842, 10.011, 7.747], [9.358, 4.386, 12.93], [4.4, 3.028, 5.487], [5.77, 0.236, 11.996], [3.531, 5.275, 6.881], [5.152, 4.036, 9.889], [3.603, 4.664, 11.824], [7.236, 1.981, 5.735], [2.794, 10.474, 6.399], [9.833, 9.723, 6.146], [7.792, 6.409, 5.297], [9.477, 0.841, 11.683], [8.01, 1.49, 11.933], [3.943, 6.858, 6.507], [9.849, 1.044, 10.066], [7.516, 4.09, 8.92], [0.069, 7.132, 12.351], [2.828, 7.73, 5.694], [3.059, 2.506, 7.522], [2.815, 0.906, 7.752], [4.164, 9.003, 12.74], [2.28, 7.873, 19.026], [2.384, 2.622, 18.999], [7.603, 7.852, 17.042], [4.082, 5.071, 16.908], [0.539, 5.482, 22.273], [9.481, 5.379, 18.451], [0.437, 3.267, 13.702], [0.58, 1.256, 18.587], [2.29, 8.147, 21.168], [7.538, 5.483, 22.273], [4.059, 7.898, 17.141], [0.518, 2.805, 17.294], [7.539, 6.735, 20.689], [6.129, 3.823, 15.131], [9.288, 8.146, 21.171], [9.327, 0.106, 18.943], [7.536, 4.011, 20.885], [5.785, 2.895, 21.175], [0.537, 9.261, 20.885], [9.286, 4.335, 22.7], [7.539, 0.23, 22.279], [7.536, 1.484, 20.697], [5.815, 5.34, 18.677], [0.538, 0.23, 22.279], [5.792, 9.583, 22.7], [2.288, 4.333, 22.703], [4.044, 1.254, 18.548], [2.3, 0.079, 18.768], [7.541, 9.264, 20.882], [5.847, 7.832, 19.008], [5.778, 3.857, 17.124], [3.947, 10.445, 16.901], [5.783, 1.527, 22.651], [0.487, 10.37, 17.02], [2.286, 6.775, 22.641], [2.446, 3.75, 17.008], [5.788, 6.778, 22.643], [4.037, 5.483, 22.271], [7.5, 1.192, 18.6], [4.034, 4.01, 20.883], [9.286, 9.582, 22.703], [9.289, 1.525, 22.651], [0.565, 6.633, 18.6], [7.558, 5.121, 16.912], [5.873, 9.129, 17.189], [2.285, 1.523, 22.654], [9.309, 9.217, 17.48], [5.785, 4.337, 22.697], [2.279, 9.153, 17.234], [4.09, 2.531, 16.952], [9.427, 9.715, 11.911], [2.286, 2.892, 21.178], [0.538, 6.734, 20.688], [4.038, 6.735, 20.688], [2.29, 9.581, 22.698], [7.512, 2.544, 17.146], [9.29, 6.776, 22.645], [9.275, 7.894, 19.068], [1.744, 3.692, 15.183], [0.538, 1.483, 20.696], [9.396, 3.84, 15.329], [2.054, 5.369, 18.268], [9.286, 2.895, 21.177], [4.051, 6.445, 18.457], [4.035, 1.484, 20.696], [5.791, 8.147, 21.169], [5.74, 2.603, 19.023], [4.04, 0.23, 22.278], [4.042, 9.263, 20.884], [9.222, 2.616, 19.093], [7.518, 6.494, 18.5], [0.538, 4.01, 20.886], [5.752, 0.062, 18.699], [2.052, 2.671, 12.508], [0.496, 7.849, 17.027], [4.152, 0.058, 14.641], [1.039, 4.917, 12.369], [7.724, 5.03, 14.618], [7.666, 10.324, 17.056], [9.178, 3.71, 17.318], [2.539, 7.849, 13.463], [2.582, 9.144, 15.121], [5.708, 9.398, 15.222]]}, "structure_after_r2SCAN": {"cell_angstrom": [10.5, 10.5, 28.0], "elements": "O O O Si O Si O Si O O O Si Si O Si O Si O O Si O O O Si Si O O O Si Si O Si O Si O Si O Si O Si O O Si O Si O O O O Si O O O O O O O O O O Si O Si O Si O O O O O Si O O O O O Hf O Hf Hf Hf Hf O O O O Hf O O Hf O O Hf O O Hf O O Hf O O O Hf O O O O Hf O Hf Hf O O O Hf O Hf O Hf O Hf O O Hf O O O O O O O O O O Hf Hf O Hf O Hf O O Hf O O O O Bi O Bi O Sn Sn O O", "tags": "00010110010111000001011011011100011010101001101101001010110000110101000111112111221121212222221222112111212122122211121211122221211211212212211211111111111", "positions_angstrom": [[5.747, 2.725, 7.64], [1.735, 3.892, 5.672], [0.318, 4.396, 7.818], [6.28, 3.06, 9.094], [6.294, 5.914, 7.501], [5.289, 4.15, 11.525], [1.955, 4.018, 10.016], [0.259, 4.372, 6.191], [9.318, 0.576, 5.41], [8.698, 6.291, 12.088], [5.131, 6.697, 5.405], [0.178, 8.772, 11.635], [0.827, 4.931, 9.272], [10.428, 1.363, 12.691], [8.843, 1.992, 6.07], [10.344, 5.91, 5.788], [7.461, 5.685, 8.603], [9.013, 8.357, 6.05], [1.593, 8.544, 7.774], [5.49, 8.916, 11.596], [6.5, 4.325, 5.45], [5.381, 8.864, 9.985], [1.592, 9.4, 12.141], [5.953, 2.95, 6.052], [1.522, 7.887, 9.207], [6.689, 7.939, 12.011], [3.918, 0.04, 8.637], [10.206, 5.222, 10.422], [10.24, 5.658, 12.049], [4.135, 8.935, 8.987], [9.634, 3.344, 5.58], [9.035, 6.769, 6.252], [1.346, 0.962, 8.443], [2.356, 4.212, 11.602], [5.713, 2.706, 12.164], [6.416, 5.857, 5.871], [0.232, 8.33, 10.061], [2.049, 9.017, 6.292], [6.536, 1.674, 9.894], [10.226, 0.905, 8.473], [7.168, 6.519, 9.92], [4.352, 7.884, 7.744], [3.193, 3.701, 6.4], [1.582, 6.32, 8.971], [7.244, 6.504, 11.533], [0.735, 9.336, 5.434], [2.896, 8.382, 9.906], [6.344, 5.243, 12.048], [9.304, 1.963, 7.639], [6.45, 1.401, 11.506], [8.743, 6.346, 7.825], [9.842, 10.011, 7.747], [10.005, 4.423, 13.128], [4.4, 3.028, 5.487], [5.747, 0.003, 11.94], [3.531, 5.275, 6.881], [5.204, 3.93, 9.926], [3.86, 4.739, 11.899], [7.236, 1.981, 5.735], [2.794, 10.474, 6.399], [9.833, 9.723, 6.146], [7.792, 6.409, 5.297], [9.427, 0.792, 11.62], [7.974, 1.414, 12.024], [3.943, 6.858, 6.507], [9.782, 1.029, 10.037], [7.516, 4.09, 8.92], [0.243, 7.368, 12.519], [2.828, 7.73, 5.694], [3.059, 2.506, 7.522], [2.815, 0.906, 7.752], [4.234, 8.393, 12.489], [2.468, 6.254, 18.848], [2.522, 0.985, 18.841], [7.757, 6.251, 16.864], [4.289, 3.46, 16.873], [0.723, 3.839, 22.12], [9.642, 3.765, 18.159], [0.615, 2.883, 13.757], [0.749, -0.356, 18.426], [2.474, 6.504, 21.015], [7.722, 3.84, 22.12], [4.258, 6.318, 16.954], [0.706, 1.155, 17.009], [7.724, 5.092, 20.536], [6.168, 1.963, 15.085], [9.472, 6.503, 21.018], [9.525, -1.536, 18.804], [7.721, 2.368, 20.732], [5.97, 1.252, 21.022], [0.722, 7.619, 20.732], [9.471, 2.692, 22.547], [7.724, -1.412, 22.126], [7.72, -0.158, 20.544], [6.023, 3.714, 18.63], [0.722, -1.413, 22.126], [5.977, 7.941, 22.548], [2.472, 2.69, 22.55], [4.171, -0.381, 18.441], [2.443, -1.58, 18.664], [7.725, 7.621, 20.729], [6.028, 6.217, 18.831], [5.916, 2.202, 17.123], [4.025, 8.844, 16.8], [5.967, -0.116, 22.498], [0.669, 8.755, 16.861], [2.471, 5.132, 22.488], [2.593, 2.249, 16.974], [5.972, 5.135, 22.49], [4.221, 3.84, 22.118], [7.72, -0.438, 18.456], [4.219, 2.367, 20.73], [9.47, 7.939, 22.55], [9.474, -0.118, 22.498], [0.729, 5.001, 18.46], [7.582, 3.555, 16.697], [6.077, 7.54, 17.018], [2.47, -0.12, 22.501], [9.508, 7.598, 17.331], [5.97, 2.694, 22.544], [2.43, 7.522, 17.118], [4.196, 0.895, 16.792], [9.373, 9.668, 11.829], [2.47, 1.25, 21.025], [0.722, 5.092, 20.535], [4.223, 5.092, 20.535], [2.475, 7.938, 22.545], [7.734, 0.965, 17.029], [9.475, 5.133, 22.492], [9.45, 6.239, 18.896], [1.807, 2.914, 15.305], [0.722, -0.16, 20.543], [9.434, 2.491, 15.101], [2.258, 3.741, 18.287], [9.47, 1.252, 21.024], [4.266, 4.879, 18.343], [4.219, -0.159, 20.543], [5.975, 6.504, 21.016], [5.895, 0.956, 18.854], [4.224, -1.413, 22.126], [4.227, 7.62, 20.732], [9.464, 0.99, 18.894], [7.681, 4.891, 18.348], [0.722, 2.367, 20.733], [5.931, -1.548, 18.495], [2.091, 2.876, 12.392], [0.696, 6.224, 16.878], [4.433, -1.003, 14.816], [1.553, 5.489, 12.298], [7.533, 3.384, 14.544], [7.894, 8.727, 16.916], [9.395, 2.093, 17.082], [2.376, 7.699, 12.908], [2.739, 7.804, 14.814], [5.924, 8.2, 15.119]]}, "run_times": ["melt and quench of 2 cells with the learned potential PET-MAD, 64 runs (155 atoms): 1,879 to 5,284 s each on 4 vCPUs (AMD EPYC, Intel Xeon).", "r²SCAN relaxation, 128 runs (155 atoms): 81 to 1,087 s each on 16 vCPUs (AMD EPYC, Intel Xeon).", "HSE06 single point, 4 runs (155 atoms): 502 to 830 s each on 16 vCPUs (AMD EPYC, Intel Xeon)."]}